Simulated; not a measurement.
{"material": "I4₁md TaAs(001) on I4/mcm W₅Si₃(100)", "family": "joints between two conductors", "design": {"substrate": "W5Si3", "film": "TaAs", "fit": 1}, "method": "One abrupt interface between two stoichiometric slabs in vacuum, at 0 K, with the film strained to the substrate. Indices are on the axes of each space group's standard setting. Each crystal was relaxed beforehand in r²SCAN+rVV10 in VASP. The learned potential PET-MAD ranked its faces and endings, and with D3 chose the arrangement, and but for magnetic metals and some other magnets set the film's thinning and inner displacements and each slab's far face, which DFT holds as they are. On earlier builds of our DFT code (PAW, 480 eV, dipole correction), r²SCAN+rVV10 first relaxed up to 6 Å on each side of the interface, and the same atoms of each slab alone, for up to three pairs of endings. The reported pair is the one that then had the highest work of separation less the cost of its two cuts, which is the potential's less what the bare slabs gain in DFT. The (001) of TaAs is cut with its metal outermost. Wherever its bare slab's outer plane isn't yet wholly of As, the method starts that slab again with its outer bilayer slid and turned over, so that each Ta lies over an atom of As in the next bilayer, and each As over one of Ta. The film is then joined to the substrate again. PET-MAD, with D3, tries 48 placings of the two relaxed slabs as rigid bodies, and r²SCAN+rVV10 relaxes the best. That cell ends 0.46 J/m² above the first, so the first is reported. In the reported joined cell, TaAs's outer plane is still wholly of Ta. The other bare slab is the search's own, and may not be its lowest.", "check_against_measurements": {"summary": "The works were compared with published values for 30 pairs. The 6 pairs of solid elements, whose values rest on estimated surface energies, were 0.27 J/m² off (root mean square), but the 24 of a metal on a carbide, nitride or boride, mostly measured as liquid drops and then raised by 28% (the median by which the solid metals' calculated surface energies exceed their liquids' measured surface tensions), were 1.3 J/m² too high on average, and their differences hardly beat predicting none (1.15 against 1.26 J/m²). The work functions of 41 faces, nearly all of elements, were 0.31 eV off, and 0.11 eV too low on average. Works between other compounds, and the distance, are unchecked. About a fifth of the library was added after this comparison: most of its magnets, ordered alloys and semimetals, every crystal of over 24 atoms, and those with Pr, Nd or a noble gas.", "properties": {"work of separation": {"bar": "missed, with an error in a change of 1.18 J/m², against a bar of 0.45 and 1.44 for predicting no change", "least_change_taken_as_resolved": "1.45 J/m²"}, "contact potential": {"bar": "missed, with an error in a change of 0.41 eV, against a bar of 0.30 and 0.82 for predicting no change", "least_change_taken_as_resolved": "0.45 eV"}}}, "warnings": ["Nothing tests how far the two crystals would react in time, or whether this interface could be grown. Other faces, endings or oxygen contents can give very different values."], "caution": "Some of these results are doubtful; see the notes after them.", "substrate": {"formula": "W5Si3", "space_group": "I4/mcm", "lattice_lengths_A": [9.595, 9.595, 4.925], "face": "(100)", "cells_in_the_ending": 1, "outer_planes_before_relaxing": "W₂, Si₂ at 1.0 Å, W₂ at 1.9 Å, W₂Si₂ at 2.7 Å", "on_the_relaxed_bare_face": "each element's outermost atom lies at a depth of 0.0 Å for W and 0.5 Å for Si", "bare_work_function_eV": 4.39}, "film": {"formula": "TaAs", "space_group": "I4_1md", "lattice_lengths_A": [3.437, 3.437, 11.67], "face": "(001)", "cells_in_the_ending": 1, "outer_planes_before_relaxing": "Ta, As at 1.0 Å, Ta at 2.9 Å", "on_the_relaxed_bare_face": "each element's outermost atom lies at a depth of 0.0 Å for As and 1.1 Å for Ta", "note": "The lattice lengths are the unstrained crystal's, and the bare levels the strained film's.", "bare_work_function_eV": 4.33}, "fit": "4 cells of TaAs(001) on 1 of W₅Si₃(100), with [1-10] along [001], in 47.3 Å² and 80 atoms; the film is strained by +1.3% and −1.3% in the plane and +0.2% along its normal", "values": {"work_of_separation_J_per_m2": 2.48, "shortest_distance_across_A": 2.61, "contact_potential_eV": -0.06}, "standard_errors": {}, "definitions": {"work_of_separation_J_per_m2": "The energy to part the interface into two relaxed slabs, with the film still strained.", "shortest_distance_across_A": "The shortest distance between an atom of the substrate and one of the film.", "contact_potential_eV": "The film's work function less the substrate's, on the bare faces that join."}, "search": ["the learned potential PET-MAD, with D3's dispersion, relaxed 32 placings, and has a work of separation of 4.81 J/m² for this one, against its own bare slabs", "W₅Si₃ ends, before relaxing and in one cell of its face, in W₂, Si₂ at 1.0 Å, W₂ at 1.9 Å, W₂Si₂ at 2.7 Å", "TaAs ends, before relaxing and in one cell of its face, in Ta, As at 1.0 Å, Ta at 2.9 Å"], "other_endings": [], "bonding": "shortest distance across 2.61 Å (Ta–Si, the film's atom first); contacts within 1.17 times their covalent radii and 0.7 Å of both atoms' shortest: Ta–Si 4.2 per nm² at 2.61 Å, As–W 4.2 per nm² at 2.63 Å, Ta–W 21.2 per nm² at 2.69–3.06 Å", "structure": {"cell_A": [[4.925, 0.0, 0.0], [0.0, 9.595, 0.0], [0.0, 0.0, 40.32]], "symbols": "W W Si Si W W W W Si Si W W Si Si W W W W Si Si W W W W Si Si W W Si Si W W W W Si Si W W W W Si Si W W Si Si W W As Ta As Ta As Ta As Ta As Ta As Ta As Ta As Ta As Ta As Ta As Ta As Ta As Ta As Ta As Ta As Ta", "substrate_atoms": 48, "positions_from_the_learned_potential_A": [[0.0, 4.18, 7.45], [2.47, 5.42, 7.45], [2.46, 2.99, 8.09], [0.01, 6.6, 8.09], [2.46, 7.38, 9.12], [0.0, 2.22, 9.12], [1.23, 4.8, 9.83], [3.7, 4.8, 9.83], [1.23, 0.0, 9.47], [3.69, 0.0, 9.47], [2.46, 2.12, 10.48], [0.0, 7.48, 10.48], [2.47, 6.44, 11.43], [0.0, 3.16, 11.43], [2.46, 8.93, 11.83], [4.92, 0.66, 11.83], [0.0, 5.54, 12.42], [2.46, 4.06, 12.43], [4.93, 7.99, 12.94], [2.46, 1.61, 12.94], [4.93, 2.65, 13.83], [2.46, 6.94, 13.83], [3.69, 0.0, 14.55], [1.23, 0.0, 14.55], [3.69, 4.8, 14.55], [1.23, 4.8, 14.55], [4.93, 6.94, 15.28], [2.46, 2.65, 15.28], [0.0, 1.6, 16.16], [2.46, 7.99, 16.17], [0.0, 4.06, 16.66], [2.46, 5.54, 16.66], [2.47, 0.67, 17.28], [4.92, 8.93, 17.29], [2.47, 3.15, 17.69], [0.0, 6.44, 17.69], [2.46, 7.5, 18.62], [4.92, 2.09, 18.61], [1.23, 4.79, 19.24], [3.69, 4.8, 19.25], [1.23, 0.0, 19.64], [3.7, 9.59, 19.68], [2.46, 2.13, 19.99], [0.0, 7.46, 19.99], [2.48, 6.53, 20.93], [4.92, 3.06, 20.93], [0.01, 5.58, 21.7], [2.46, 4.01, 21.7], [3.68, 4.79, 32.87], [1.22, 4.79, 31.91], [2.45, 5.99, 29.91], [4.92, 5.99, 28.92], [3.73, 7.24, 26.98], [1.29, 7.22, 26.03], [4.88, 6.06, 24.25], [2.43, 6.0, 23.44], [3.68, 9.59, 32.87], [1.22, 9.59, 31.91], [2.45, 1.19, 29.91], [4.92, 1.19, 28.92], [3.64, 2.33, 26.98], [1.15, 2.36, 26.03], [0.02, 1.05, 23.86], [2.49, 1.39, 22.84], [1.22, 7.19, 32.87], [3.69, 7.19, 31.91], [4.92, 8.39, 29.91], [2.45, 8.39, 28.92], [1.22, 9.59, 26.95], [3.68, 9.59, 25.92], [2.42, 8.54, 23.86], [4.88, 8.2, 22.83], [1.22, 2.39, 32.87], [3.69, 2.39, 31.91], [4.92, 3.59, 29.91], [2.45, 3.59, 28.92], [1.22, 4.79, 27.01], [3.69, 4.79, 26.12], [2.5, 3.52, 24.25], [0.02, 3.59, 23.44]], "relaxed_positions_A": [[0.0, 4.18, 7.45], [2.47, 5.42, 7.45], [2.46, 2.99, 8.09], [0.01, 6.6, 8.09], [2.46, 7.38, 9.12], [0.0, 2.22, 9.12], [1.23, 4.8, 9.83], [3.7, 4.8, 9.83], [1.23, 0.0, 9.47], [3.69, 0.0, 9.47], [2.46, 2.12, 10.48], [0.0, 7.48, 10.48], [2.47, 6.44, 11.43], [0.0, 3.16, 11.43], [2.46, 8.93, 11.83], [4.92, 0.66, 11.83], [0.0, 5.54, 12.42], [2.46, 4.06, 12.43], [4.93, 7.99, 12.94], [2.46, 1.61, 12.94], [4.93, 2.65, 13.83], [2.46, 6.94, 13.83], [3.69, 0.0, 14.55], [1.23, 0.0, 14.55], [3.69, 4.8, 14.55], [1.23, 4.8, 14.55], [4.93, 6.94, 15.28], [2.46, 2.65, 15.28], [-0.0, 1.61, 16.16], [2.47, 7.98, 16.16], [0.0, 4.05, 16.68], [2.46, 5.55, 16.68], [2.46, 0.66, 17.24], [4.93, 8.94, 17.24], [2.46, 3.15, 17.7], [0.0, 6.44, 17.7], [2.47, 7.51, 18.62], [4.92, 2.09, 18.62], [1.23, 4.8, 19.27], [3.69, 4.8, 19.27], [1.23, -0.0, 19.64], [3.69, 9.59, 19.65], [2.46, 2.13, 20.0], [0.01, 7.47, 20.0], [2.47, 6.48, 20.92], [4.91, 3.12, 20.92], [0.01, 5.66, 21.75], [2.45, 3.93, 21.75], [3.68, 4.8, 33.02], [1.22, 4.8, 32.05], [2.46, 5.99, 30.05], [4.92, 5.99, 29.07], [3.73, 7.24, 27.11], [1.31, 7.22, 26.15], [4.89, 6.06, 24.34], [2.44, 5.99, 23.48], [3.68, 9.59, 33.02], [1.22, 9.59, 32.05], [2.46, 1.2, 30.05], [4.92, 1.2, 29.07], [3.64, 2.35, 27.11], [1.14, 2.37, 26.15], [0.01, 1.07, 23.97], [2.51, 1.37, 22.94], [1.22, 7.19, 33.02], [3.69, 7.2, 32.05], [4.92, 8.39, 30.05], [2.45, 8.39, 29.07], [1.22, 9.59, 27.08], [3.68, 9.59, 26.04], [2.44, 8.52, 23.97], [4.86, 8.22, 22.94], [1.22, 2.4, 33.02], [3.69, 2.4, 32.05], [4.92, 3.6, 30.05], [2.45, 3.59, 29.07], [1.22, 4.79, 27.14], [3.69, 4.79, 26.23], [2.48, 3.53, 24.34], [0.01, 3.6, 23.48]], "largest_force_eV_per_A": 0.043}, "notes_on_the_results": {"warnings": ["TaAs has few states at its Fermi level, which its faces, strain or doping can therefore move, and it's calculated without spin–orbit coupling.", "Alone, the slab of TaAs has rearranged, moving an atom of Ta by 2.1 Å. Its bare levels are that slab's, and the work is measured against it.", "The new slab is one more start, and not a search of the face's reconstructions, and the second joined cell is one more placing. A lower joined cell would have a higher work, and could have another line-up and dipole. The comparison with measurements had each search's own bare slabs and joined cell, so it doesn't test a work that is found this way."]}, "run_times": ["structure search with the learned potential PET-MAD and D3 (80 atoms): 109 s on 16 vCPUs (Intel Xeon).", "r²SCAN+rVV10 relaxation of a slab in our DFT code, 3 runs (32 to 80 atoms): 51 to 145 s each on 16 vCPUs (AMD EPYC).", "r²SCAN+rVV10 single point of a slab in our DFT code (80 atoms): 179 s on 60 vCPUs (AMD EPYC).", "r²SCAN+rVV10 single point of a slab in our DFT code, 2 runs (32 to 48 atoms): 85 to 90 s each on 16 vCPUs (AMD EPYC).", "r²SCAN+rVV10 single point of a slab in our DFT code, 2 runs (80 atoms): 136 to 173 s each on 32 vCPUs (AMD EPYC).", "r²SCAN+rVV10 single point of a slab in our DFT code (48 atoms): 55 s on 16 vCPUs (AMD EPYC).", "r²SCAN+rVV10 single point of a slab in our DFT code, 2 runs (32 atoms): 80 to 87 s each on 8 vCPUs (AMD EPYC).", "r²SCAN+rVV10 relaxation of a slab in our DFT code (32 atoms): 57 s on 8 vCPUs (AMD EPYC).", "search of a film's placings with the learned potential PET-MAD and D3 (80 atoms): 63 s on 16 vCPUs (AMD EPYC).", "r²SCAN+rVV10 relaxation of a slab in our DFT code (80 atoms): 199 s on 16 vCPUs (AMD EPYC)."]}